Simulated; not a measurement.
{"formula": "Sc2O3", "space_group": "Pnma", "property": "lattice thermal conductivity", "of": {"temperature_K": 300}, "method": {"name": "the phonons' Boltzmann equation with three-phonon, four-phonon and isotope scattering, and wave-like tunnelling between branches, on forces from r²SCAN", "program": "The DFT code, phono3py 4.13 and FourPhonon 1.3, with our own scripts for the force constants", "known_error": "In our test of r²SCAN near 300 K on 44 crystals that are bonded in three dimensions, it lay typically 13% above single crystals' measured values and 50% above polycrystals', and one in ten was off by a factor of 2."}, "notes": ["The conductivity is a mean over directions, for the perfect lattice as it is at 0 K, whether or not that survives to this temperature.", "The force constants were fitted to the forces in 70 randomly displaced supercells, with Born charges found by perturbation theory with r²SCAN.", "The strongest bonds set the cubic forces' share, which says little of a loosely held atom.", "The carriers' medians are weighted by the heat that each mode carries, and that of the free path needn't be the product of the other two. These medians follow whichever modes still carry the heat, so more scattering can raise them.", "The carriers' speed along a direction is only its part that way, and the figures that name no direction are of the mean.", "Branches are counted from the lowest at each wavevector.", "The phonons' mesh has 315 wavevectors, and a listed mode's share of the heat is that of all its equivalent wavevectors together. The modes nearest Γ also stand for the longer waves that the mesh misses, so their shares, and those of the lowest frequencies, depend on the mesh. The four-phonon rates are sampled at random, so the lifetime and share of a mode that is scattered mostly that way can be far off.", "Tunnelling between branches is in the conductivity, and is left out of the shares of the heat and of the medians.", "The grains' walls are taken to scatter every phonon. The values by axis within one grain have the bulk crystal's tunnelling.", "An element's sites are numbered in the order in which the structure lists them.", "Wavevectors q are in the reciprocal axes of the conventional cell.", "The remaining notes are on the crystal's structure and ground state.", "The gap in r²SCAN is typically 20 to 30% too narrow, by our tests."], "caution": "The crystal's structure or ground state is in some doubt; see the notes after the results.", "values": {"conductivity_W_per_m_K": 4.2, "conductivity_by_axis_W_per_m_K": {"a": 3.7, "b": 6.4, "c": 2.4}, "isotopically_pure_conductivity_W_per_m_K": 4.2, "conductivity_in_100_nm_grains_W_per_m_K": 3.8, "conductivity_by_axis_within_one_100_nm_grain_W_per_m_K": {"a": 3.2, "b": 5.9, "c": 2.2}, "frequency_below_which_heat_is_carried_in_100_nm_grains_cm-1": {"50%": 169, "90%": 387}, "percent_of_heat_by_the_lowest_three_branches_in_100_nm_grains": 30, "lattice_thermal_diffusivity_mm2_per_s": 1.4, "isochoric_heat_capacity_MJ_per_m3_K": 3.06, "heat_carriers": {"median_free_path_nm": 3.5, "median_speed_km_per_s": 3.6, "median_lifetime_ps": 0.93, "percent_of_heat_capacity_that_carries_half_the_heat": 3.5}, "heat_carriers_along_the_best_direction": {"median_speed_km_per_s": 3.3, "median_lifetime_ps": 0.84, "percent_of_heat_capacity_that_carries_half_the_heat": 3.0}, "heat_carriers_along_the_worst_direction": {"median_speed_km_per_s": 2.4, "median_lifetime_ps": 1.2, "percent_of_heat_capacity_that_carries_half_the_heat": 0.76}, "frequency_below_which_heat_is_carried_cm-1": {"50%": 152, "90%": 368}, "percent_of_heat_by_frequency_cm-1": {"0 to 50": 14, "50 to 100": 22, "100 to 150": 13, "150 to 200": 12, "200 to 250": 13, "250 to 300": 10, "300 to 350": 5, "350 to 400": 3, "400 to 450": 2, "450 to 500": 2, "over 500": 4}, "percent_of_heat_by_branch": {"1": 13, "2": 13, "3": 12, "4": 4, "5": 5, "6": 3, "7 to 60": 51}, "modes_that_carry_the_most_heat": [{"branch": 3, "at": "q = (1/7, 0, 0)", "equivalent_wavevectors": 2, "frequency_cm-1": 70, "speed_km_per_s": 8.2, "lifetime_ps": 7.7, "percent_of_heat": 3.8}, {"branch": 2, "at": "q = (0, 1/15, 0)", "equivalent_wavevectors": 2, "frequency_cm-1": 31, "speed_km_per_s": 4.3, "lifetime_ps": 26, "percent_of_heat": 2.9}, {"branch": 2, "at": "q = (1/7, 1/15, 0)", "equivalent_wavevectors": 4, "frequency_cm-1": 59, "speed_km_per_s": 5.2, "lifetime_ps": 8.3, "percent_of_heat": 2.6}, {"branch": 1, "at": "q = (1/7, 0, 0)", "equivalent_wavevectors": 2, "frequency_cm-1": 34, "speed_km_per_s": 3.8, "lifetime_ps": 20, "percent_of_heat": 2.2}, {"branch": 1, "at": "q = (0, 0, 1/3)", "equivalent_wavevectors": 2, "frequency_cm-1": 36, "speed_km_per_s": 3.8, "lifetime_ps": 15, "percent_of_heat": 1.9}, {"branch": 3, "at": "q = (0, 1/15, 0)", "equivalent_wavevectors": 2, "frequency_cm-1": 71, "speed_km_per_s": 8.8, "lifetime_ps": 4.2, "percent_of_heat": 1.9}, {"branch": 3, "at": "q = (2/7, 1/15, 1/3)", "equivalent_wavevectors": 8, "frequency_cm-1": 95, "speed_km_per_s": 5.6, "lifetime_ps": 2.8, "percent_of_heat": 1.6}, {"branch": 2, "at": "q = (1/7, 0, 1/3)", "equivalent_wavevectors": 4, "frequency_cm-1": 49, "speed_km_per_s": 3.7, "lifetime_ps": 8.4, "percent_of_heat": 1.6}], "heat_capacity_weighted_anharmonic_linewidth_percent_of_frequency": 3.5, "cubic_forces_at_classical_thermal_displacements_percent_of_harmonic": 12, "four_phonon_percent_of_heat_carrying_phonons_scattering": 17, "tunnelling_percent_of_conductivity": 21}, "measured": ["Measured on Sc2O3 (Ia-3): thermal conductivity 16.5 W/(m K) (undoped).", "Measured on Sc2O3 (Ia-3): thermal conductivity 16.5 W/(m K) (single crystal).", "Measured on Sc2O3 (Ia-3): thermal conductivity 16.5 W/(m K) (295 K).", "Measured on Sc2O3 (Ia-3): thermal conductivity 18 W/(m K) (295 K).", "Measured on Sc2O3 (cubic, Ia-3): thermal conductivity 18 W/(m K).", "Measured on Sc2O3 (bixbyite, Ia-3): thermal conductivity 16.5 W/(m K) (303 K, undoped).", "Measured on Sc2O3 (Ia-3): thermal conductivity 18 W/(m K) (single crystal, undoped)."], "structure": {"cell": {"a": 5.613, "b": 3.049, "c": 12.067}, "sites": [["Sc", "4c", 0.1781, 0.25, 0.1984], ["Sc", "4c", 0.2605, 0.25, 0.951], ["O", "4c", 0.026, 0.25, 0.3948], ["O", "4c", 0.1353, 0.25, 0.7797], ["O", "4c", 0.3647, 0.25, 0.5646]], "relaxed_in": "r²SCAN", "starting_structure": "a calculated one from the Materials Cloud three-dimensional crystals database, as copied in the data set Massive Atomic Diversity"}, "ground_state": {"method": "r²SCAN", "program": "dft", "energy_above_hull_meV_per_atom": 151, "magnetic_order": "none"}, "notes_on_the_results": {"notes": ["The conductivity would be 21% higher without four-phonon scattering, and 2% lower in the relaxation-time approximation.", "Our own correction for the longest sound waves, which phono3py's mesh samples poorly, gives 8% of the conductivity.", "Tunnelling isn't calculated again for the mean values without four-phonon scattering, with one isotope of each element and in grains, but is held at 0.86 W/(m K).", "By the fitted force constants, the lowest optical mode at Γ is 93 cm⁻¹, moving the atoms mostly along b, with 72% of its kinetic energy on Sc (53% on Sc1 and 18% on Sc2) and 28% on O (16% on O3); and the lowest mode of the waves that double the cell, at q = (0, 0, 1/2), is 53 cm⁻¹, moving the atoms mostly along b, with 67% of its kinetic energy on Sc (37% on Sc1 and 30% on Sc2) and 33% on O (12% on O3 and 11% on O2).", "A separate calculation of its harmonic spectrum, by frozen waves, found no imaginary mode at its own wavevectors.", "The remaining notes are on the crystal's structure and ground state.", "The crystal lies 151 meV per atom above another structure of this formula, a measured one (COD 4501808) in space group Ia-3."]}, "run_times": {"this_property": ["Drawing of randomly displaced supercells: 2 s on 4 vCPUs (AMD EPYC).", "r²SCAN single point, 50 runs: from 10 s (60 atoms, 4 k-points) to 88 s (100 atoms, 2×2×2 k-mesh) on 4 vCPUs, summing to 24 min.", "r²SCAN single point, 24 runs: from 7 s (80 atoms, 4 k-points) to 26 s (100 atoms, 4 k-points) on 16 vCPUs, summing to 5.6 min.", "r²SCAN DFPT permittivity and Born charges with their ground state (20 atoms, 80 k-points, further k-points of its own for the field's response): 27 s on 16 vCPUs (Intel Xeon).", "phono3py and FourPhonon, phonon Boltzmann transport with three-phonon scattering and randomly sampled four-phonon processes, after a fit of force constants to given forces (20 atoms, 315 three-phonon q-points): 2.8 min on 16 vCPUs (AMD EPYC).", "Together these used 3.9 vCPU-hours."]}}